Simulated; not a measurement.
{"step": "SiCl4* → SiCl3* + Cl*", "covered_by": "PF3*, 6 in the cell, or 3.8 a nm²", "face": "MnP-type RhSi(011)", "about": "Part of a network of reactions for the thermal atomic layer deposition of RhSi on itself. The slab was cut from the crystal at rev-vdW-DF2's lattice (a = 5.570, b = 3.107, c = 6.393 Å), and is 7.0 Å thick, with its lowest 50% of atoms held and Si outermost. In rev-vdW-DF2 it had the lowest surface energy of 38 endings of 9 low-index faces that aren't polar, each in its smallest cell, at chemical potentials midway between those of the film's equilibria with its two neighbouring solids. In rev-vdW-DF2's tests of this slab with Cl, CO and an adatom, a finer k-mesh than the energies' moved an energy of adsorption by up to 0.02 eV (1.2%), and more held layers by 0.05 eV (3.8%), where the percentages are of those energies' mean size. The film is taken to be this form of the crystal, though it may grow in another, or be amorphous.", "method": "Plane-wave PAW DFT in our DFT code. rev-vdW-DF2 made the structures and vibrations, from starts that learned potentials proposed, and r²SCAN+rVV10, optB88-vdW and RPBE are single points on those structures. optB88-vdW is close kin to rev-vdW-DF2, so their agreement shows little. RPBE has no dispersion, so it binds large fragments too weakly, to the slab and to each other. A star marks what is adsorbed. Energies are electronic, with no zero-point energy unless they say so. PET-MAD ran with D3 dispersion. The slab is Rh48Si48, with its lowest 48 atoms held, in a cell of 1.58 nm² by 25 Å, with a dipole correction. Its k-mesh is 2×2 shifted for structures and 2×2 shifted for energies, which are extrapolated from a Gaussian smearing of 0.2 eV. Each energy had a search for lower electronic states. rev-vdW-DF2's also tested for a magnet, and the other methods have spin only where it found one. In a bond or a structure the slab's atoms are marked (s) and the layer's (l), and z is from the slab's highest atom under the layer alone. Atoms count as bonded within 1.22 times the sum of their covalent radii plus 0.1 Å, and hollows of different stacking aren't told apart. Wavenumbers are with the slab held still, so by the reduced mass the stretch of a bond to one of its atoms is too low, by up to about half where that atom is much the lighter. The layer is held still too, so the stretch of a heavy atom's bond to one of its light atoms can be several times too low. The layer's copies are spectators, and whatever the equation names is added to them. Every structure has that same count, which stay whole on the slab but are arranged anew, and its energy is taken against the layer alone, as its own search arranged it, which needn't be the lowest way. What is added can squeeze the spectators into the rest of a small cell, which can cost more than on a wide face at this coverage. Only a metal atom that is added, bare or in a complex, may bond to spectators, and not if one of its ligands is their like. Any other bond to one counts as another species, and so as another step. Whether such a layer would form, or last at a process's temperature, isn't tested here. Each reactant and product is at its lowest found, in a cell of its own with the whole layer. But SiCl4* was sought by landing the free molecule, so a lower form may lie behind a barrier. A path may pass through such a form, and the values still count from the given one.", "the_layer_alone_in_rev-vdW-DF2": {"copies_by_their_bonds": {"P to 1 Rh": 6}}, "search": "The learned potential PET-MAD began 18 scans and 40 guesses with the bonds half made, tried tops in 64 further arrangements of the spectators, and refined the lowest. DFT tried 2 of its lowest paths, and a lower one may exist. Moves between sites, of the spectators too, are taken to be faster than the step.", "known_errors": ["Against 15 barriers of small molecules on Ru, Rh, Ir and NiAl, derived from measurements (three are those of functionals that match molecular beams, one of them RPBE), the mean absolute error was 0.41 eV (46% of the mean size) in rev-vdW-DF2, 0.50 (55%) in r²SCAN+rVV10, 0.35 (39%) in optB88-vdW and 0.16 (18%) in RPBE. On average rev-vdW-DF2 put the 7 from the gas 0.56 eV (77%) too low, the 5 splittings on the surface 0.29 eV (31%) too low and the 3 recombinations 0.28 eV (22%) too high. In rev-vdW-DF2, 29 differences between them of over 0.2 eV (0.87 on average) were 58% off, and 86% had the right sign. So rev-vdW-DF2 missed our pass mark (0.2 eV and 25%, with differences under 50% off and 85% right in sign). RPBE met it. Trends between faces are barely tested. No measured case had a halogen, a precursor or a large ligand, or was on Mo or a silicide.", "That check is of clean faces. Among spectators only two values were checked, water's binding among O on Ru and CO's barrier to burning among O on Rh (with 0.44 of a layer, against the measured 0.5), and the mean absolute error was 0.18 eV (20% of the mean size) in rev-vdW-DF2, 0.33 (37%) in r²SCAN+rVV10, 0.18 (21%) in optB88-vdW and 0.27 (30%) in RPBE. These are too few for a pass.", "A lower arrangement may exist. A fragment that is no step's reactant has seldom had such a start.", "Of 161 random states and tops on covered faces, a search twice as long from another seed found one lower by over 0.1 eV for 29 (18%), by 1.12 eV at most, and only a higher one for 25. It found one for 1 of the 2 that had none.", "In 14 random cases with no spin in the narrower cells, VASP's r²SCAN+rVV10 gave the saddles' heights over their two ends within 0.008 eV of this program's on average (1.0% of their mean size), and 0.04 eV at worst."], "outcome": "The top is a saddle that was converged on DFT's forces, with a negative curvature along its mode. DFT relaxations from its two sides gave the structures before and after it. Those could stop at 0.05 eV/Å, so either may be a shelf and no true minimum.", "top_above_the_reactants_eV": {"covered": {"rev-vdW-DF2": 1.33, "r²SCAN+rVV10": 1.38, "optB88-vdW": 1.32, "RPBE": 2.28, "range": "0.96 eV, 61% of their mean size (0.06 eV without RPBE)"}, "clean": {"rev-vdW-DF2": 0.88, "r²SCAN+rVV10": 1.02, "optB88-vdW": 0.88, "RPBE": 1.16}}, "top_above_the_free_molecule_eV": {"covered": {"rev-vdW-DF2": 0.91, "r²SCAN+rVV10": 0.88, "optB88-vdW": 0.71, "RPBE": 2.58, "range": "1.87 eV, 147% of their mean size (0.20 eV without RPBE)", "signs": "agree"}, "clean": {"rev-vdW-DF2": 0.45, "r²SCAN+rVV10": 0.51, "optB88-vdW": 0.33, "RPBE": 1.44}}, "rise_of_the_top_from_the_clean_face_eV": {"rev-vdW-DF2": 0.47, "r²SCAN+rVV10": 0.37, "optB88-vdW": 0.39, "RPBE": 1.15, "range": "0.78 eV, 131% of their mean size (0.10 eV without RPBE)", "signs": "agree"}, "rates": {"about": "By transition-state theory, at kT/h over the highest in free energy of the top and the two sides, with no tunnelling, diffusion or count of equivalent paths. Where two fragments meet, a constant is per site, and is to be multiplied by both coverages. The adsorbate's atoms vibrate harmonically on a rigid slab, with imaginary modes and those under 50 cm⁻¹ raised to that, which understates the entropy of what is loosely bound. They leave out the layer's own vibrations and the entropy of its arrangements. The products apart have no energy here, so no rise to them is counted.", "°C": [200, 300, 400], "forward": {"rev-vdW-DF2_zero_point_change_to_the_top_eV": -0.02, "rev-vdW-DF2_prefactor_over_the_top_at_300_°C_per_s": "4.7e+11", "log10_rate_constant_per_s": {"rev-vdW-DF2": [-2.2, 0.2, 1.9], "r²SCAN+rVV10": [-2.8, -0.2, 1.6], "optB88-vdW": [-2.2, 0.3, 2.0], "RPBE": [-12.4, -8.2, -5.2], "range": [10.2, 8.5, 7.2], "range_without_RPBE": [0.6, 0.5, 0.4]}}, "from_the_gas": {"about": "Of an ideal gas that is trapped at every collision, and then either leaves or takes this step, on 15 sites a nm². It assumes a free way to where the path begins, which may be a ready hole in the layer, so the real chance may be orders of magnitude lower.", "collisions_per_site_and_s_at_10_Pa": [6200.0, 5600.0, 5200.0], "log10_chance_per_collision_if_the_way_in_is_free": {"rev-vdW-DF2": [-14.2, -12.3, -11.0], "r²SCAN+rVV10": [-13.9, -12.0, -10.7], "optB88-vdW": [-12.1, -10.6, -9.5], "RPBE": [-32.0, -27.0, -23.5], "range": [19.9, 16.4, 14.0], "range_without_RPBE": [2.1, 1.7, 1.5]}}}, "in_rev-vdW-DF2": {"apart": {"SiCl4*": "it lies clear of the slab"}, "along_the_path": {"before": {"eV_against_the_top_on_the_structures_mesh": -1.32, "parting_Cl1–Si2_Å": 2.04, "bonded": "it lies clear of the slab"}, "top": {"eV_against_the_top_on_the_structures_mesh": 0.0, "parting_Cl1–Si2_Å": 2.24, "bonded": "Cl to 1 Rh; Si to 1 Si"}, "after": {"eV_against_the_top_on_the_structures_mesh": -0.71, "parting_Cl1–Si2_Å": 3.8, "bonded": "Cl to 2 Rh; Si to 1 Si"}}, "at_the_top": {"bonds_to_the_slab_Å": {"Cl1–Rh(s)": [2.55], "Si2–Si(s)": [2.89]}, "own_bonds_Å": {"Cl1–Si2": 2.24, "Si2–Cl3": 2.07, "Si2–Cl4": 2.11, "Si2–Cl5": 2.09}, "bader_charge_e": -0.26, "bader_charges_e": {"Cl1": -0.61, "Si2": 2.42, "Cl3": -0.69, "Cl4": -0.68, "Cl5": -0.7}, "work_function_eV": {"the_layer_alone": 5.35, "with_it": 5.64}, "wavenumbers_cm-1": "111i 45 60 73 94 98 141 154 179 211 235 272 426 464 534", "to_the_nearest_spectators_Å": ["Cl3–F(l) 2.82", "Cl3–F(l) 3.17", "Cl3–F(l) 3.25"], "structure_Å": "Cl1 0.00 0.00 1.79; Si2 1.20 -1.43 3.03; Cl3 2.86 -0.25 3.41; Cl4 1.45 -3.51 3.33; Cl5 0.01 -1.08 4.71; Rh(s) 1.08 0.01 -0.52; Si(s) 1.84 -2.17 0.31; F(l) 4.35 -2.57 2.83; F(l) 5.33 1.69 3.01; F(l) 1.89 2.69 2.43"}}, "notes": ["In RPBE the reactant lies above the free molecule at this structure, so barriers and rates from that state mean little there."], "run_times": ["a search for a fragment's layers with the learned potential PET-MAD (144 atoms): 4,945 s on 16 vCPUs (AMD EPYC).", "anneals by molecular dynamics, and relaxations with a learned potential, and not DFT (120 atoms): 71 s on one shared H100.", "relaxations with a learned potential, and not DFT (120 atoms): 2 s on one shared H100.", "rev-vdW-DF2 relaxation of a slab in our DFT code, 5 runs (120 atoms): 130 to 258 s each on 16 vCPUs (AMD EPYC).", "rev-vdW-DF2 single point on a slab in our DFT code, with a search for lower electronic states, 3 runs (120 to 125 atoms): 35 to 331 s each on 16 vCPUs (AMD EPYC).", "a search for a fragment's poses with the learned potential PET-MAD (101 atoms): 840 s on 16 vCPUs (AMD EPYC).", "a search for a step's saddles with the learned potential PET-MAD, 2 runs (101 to 125 atoms): 2,468 to 3,313 s each on 16 vCPUs (AMD EPYC).", "a search for a fragment's poses among spectators with the learned potential PET-MAD (125 atoms): 676 s on 16 vCPUs (AMD EPYC).", "rev-vdW-DF2 search for a saddle and its ends in our DFT code, with the learned potential PET-MAD choosing the steps (125 atoms): 1,147 s on 16 vCPUs (AMD EPYC).", "r²SCAN+rVV10 single point on a slab in our DFT code, with a search for lower electronic states, 2 runs (120 to 125 atoms): 159 to 250 s each on 16 vCPUs (AMD EPYC).", "optB88-vdW single point on a slab in our DFT code, with a search for lower electronic states, 2 runs (120 to 125 atoms): 55 to 67 s each on 16 vCPUs (AMD EPYC).", "RPBE single point on a slab in our DFT code, with a search for lower electronic states, 2 runs (120 to 125 atoms): 31 to 37 s each on 16 vCPUs (AMD EPYC).", "rev-vdW-DF2 force constants of an adsorbate by finite differences in our DFT code (125 atoms): 555 s on 16 vCPUs (AMD EPYC)."]}